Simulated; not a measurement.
{"material": "amorphous Zn₆₅Zr₂₈Ga₇ oxide", "nominal_atomic_percent": {"Ga": 3.02, "O": 56.8, "Zn": 28.08, "Zr": 12.1}, "how_its_cells_were_made": "The learned potential PET-MAD-S 1.6 cooled 6 melts of about 102 atoms (starting temperature 3300 to 3800 K) at 73 to 83 K/ps, with its pressure corrected to DFT's, to 45% of their starting temperature, and then to 300 K in a few ps. VASP, in r²SCAN+rVV10 without spin, then relaxed each glass's atoms and volume at 0 K. Springs kept the hot anions from pairing. So fast a quench leaves more disorder than a real glass has, and the composition may really crystallise or unmix.", "cell": "Number 2 of 6. One cell's values scatter about the glass's.", "atoms_in_the_cell": {"Ga": 2, "O": 55, "Zn": 28, "Zr": 12}, "structure": {"method": "A learned potential's quench, last relaxed in r²SCAN+rVV10 by our DFT code.", "cubic_cell_side_angstrom": 10.674, "positions_angstrom": {"Ga": [[2.19, 7.67, 7.33], [8.99, 1.99, 1.03]], "O": [[2.88, 9.39, 7.67], [7.1, 4.99, 3.57], [3.69, 5.3, 4.03], [5.34, 4.72, 1.01], [9.08, 4.76, 5.74], [6.61, 7.47, 1.53], [0.44, 7.79, 6.69], [7.13, 2.67, 5.65], [0.12, 4.1, 10.23], [3.58, 9.61, 10.57], [3.18, 8.95, 4.64], [5.44, 3.43, 9.08], [3.54, 6.74, 6.62], [7.33, 0.87, 8.08], [2.39, 0.45, 2.81], [5.5, 10.23, 2.46], [4.42, 1.77, 0.7], [9.11, 3.51, 2.01], [0.94, 9.53, 9.78], [4.85, 0.56, 5.31], [9.19, 6.25, 2.08], [3.31, 8.12, 2.11], [9.22, 8.5, 10.53], [1.48, 3.23, 2.01], [10.53, 2.56, 7.72], [0.15, 10.37, 4.46], [10.01, 0.74, 1.97], [6.68, 6.49, 9.13], [0.44, 5.09, 3.62], [2.09, 2.58, 4.8], [8.66, 8.81, 3.25], [1.27, 4.92, 6.37], [9.72, 1.31, 10.09], [7.2, 1.68, 0.62], [6.2, 9.38, 10.17], [5.76, 7.5, 4.25], [4.7, 2.65, 3.24], [10.31, 10.13, 7.48], [0.78, 8.92, 1.59], [2.31, 1.55, 8.94], [8.08, 10.23, 5.56], [1.3, 6.28, 0.84], [1.53, 7.22, 9.03], [4.25, 3.38, 6.66], [0.4, 7.77, 4.22], [8.41, 8.3, 7.71], [7.94, 4.25, 8.17], [10.07, 2.44, 4.55], [8.65, 7.17, 5.37], [3.23, 4.78, 9.21], [4.13, 7.27, 10.28], [6.22, 5.47, 6.6], [5.53, 8.78, 7.22], [7.59, 1.54, 3.39], [9.75, 6.21, 8.38]], "Zn": [[4.64, 8.77, 8.95], [9.74, 8.04, 1.78], [3.5, 3.05, 8.44], [0.65, 2.35, 9.59], [6.75, 0.85, 5.1], [7.19, 9.76, 7.27], [5.84, 3.01, 0.23], [7.46, 7.74, 10.37], [9.25, 1.12, 7.96], [4.05, 10.54, 3.65], [2.17, 4.18, 3.63], [3.34, 0.73, 10.3], [0.75, 1.64, 3.4], [6.99, 0.41, 9.88], [5.98, 1.43, 2.28], [3.85, 7.21, 3.8], [0.6, 2.99, 6.0], [3.21, 4.93, 6.08], [8.81, 0.04, 3.35], [1.53, 5.37, 9.73], [3.12, 2.23, 2.03], [3.97, 2.3, 5.06], [1.43, 10.6, 8.13], [5.28, 4.54, 3.03], [4.11, 9.73, 6.23], [5.36, 7.15, 6.11], [9.82, 4.24, 8.47], [10.44, 10.35, 0.4]], "Zr": [[6.36, 3.55, 7.23], [10.64, 4.88, 1.65], [10.62, 6.01, 5.32], [7.52, 7.0, 3.38], [1.52, 9.26, 3.46], [10.21, 8.24, 8.71], [5.03, 5.51, 9.92], [8.41, 3.42, 4.18], [2.13, 8.08, 0.24], [5.1, 8.77, 1.23], [7.99, 6.24, 7.34], [9.72, 9.04, 5.54]]}}, "density": {"method": "The volume that VASP's r²SCAN+rVV10 gave after the learned potential's quench.", "known_error": "It was 4% from the measured density (root mean square) in 45 oxide glasses and dense films.", "g_per_cm3": 5.39}, "thermal_conductivity": {"method": "Calculated by the harmonic theory of Allen and Feldman, in r²SCAN+rVV10 without spin, by our plane-wave PAW DFT code. That relaxed the cell's atoms again at its volume, to 0.003 eV/Å, and found its force constants by perturbation theory, at 500 eV and Γ. They were interpolated to 4×4×4 wavevectors, with the long-ranged forces of the Born charges. A mode's diffusivity sums its couplings to the others by the heat flux, and we gave that sum's delta function a Gaussian's standard deviation of 1 meV, which is four spacings of the lower half of the modes. The modes have Bose–Einstein statistics, and the structure is frozen at every temperature. Anharmonicity, the long free paths of sound waves, any electrons' heat and a film's interfaces are left out.", "known_error": "It usually reads low, and it failed its check on films. For about 55 bulk oxide glasses at room temperature, it gave a median 0.8 of the measured value, and 0.65 to 1.1 for eight in ten. About a quarter of those were measured as diffusivities, which we multiplied by our own heat capacities. For 19 oxide and nitride films the median was 0.8 too, but that range was 0.5 to 1.6, and it predicted the changes between one laboratory's films no better than assuming none. In–Zn and In–Ga–Zn oxides read 0.45 to 0.75, and no oxide of Hf or Zr could be checked. Other temperatures are nearly unchecked, and the cold values can be much lower still, as Si₃N₄'s was at 100 K.", "at_300_k_w_per_m_k": 0.828, "along_x_y_and_z_at_300_k_w_per_m_k": [0.85, 0.859, 0.775], "by_temperature_w_per_m_k": {"100 K": 0.463, "150 K": 0.611, "200 K": 0.712, "250 K": 0.781, "300 K": 0.828, "400 K": 0.886, "500 K": 0.917, "600 K": 0.935}}, "dielectric_response": {"method": "Perturbation theory in r²SCAN+rVV10 by our DFT code, on a shifted 2×2×2 mesh, with the ions' part from the harmonic modes at Γ. One soft mode can dominate that part in a cell.", "known_error": "These weren't themselves checked against measurements. In 356 oxide cells both constants were a median 2% above those of a method in VASP, whose static constant erred by about 25% against measured oxides. That one was 1.6 to 1.8 times too high for five of nine films with much La or Zr, and only 0.4 to 0.6 of the four highest measured constants, those of Nb₂O₅, SrTa₂O₆, LaLuO₃ and a bismuth borate.", "electronic_dielectric_constant": 4.16, "static_dielectric_constant": 15.2, "mean_born_charges_e": {"Ga": 2.91, "O": -2.26, "Zn": 2.12, "Zr": 4.95}}, "run_times": ["r²SCAN+rVV10 relaxation, perturbation theory with a field and Allen–Feldman sums in our DFT code (97 atoms): 551 s on 16 vCPUs (AMD EPYC)."]}